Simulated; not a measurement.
{"formula": "LaGdNi4In2", "space_group": "Pmm2", "property": "plasma frequency and Fermi velocity", "method": {"name": "r²SCAN", "program": "The DFT code and BoltzTraP2 26.3.1", "known_error": "In our tests on 28 metals, its plasma frequencies missed the measured ones by 13% in the median and were mostly too high, most of all in the magnets Fe and FeSn, at 1.7 and 2.6 times the measured."}, "notes": ["BoltzTraP2 interpolated the bands from 595 irreducible k-points. The sums over the Fermi surface are at 300 K, without spin–orbit coupling. The plasma frequency is Drude's, unscreened. All electrons are taken to have one mean free path λ, which isn't calculated. Correlations that make electrons heavier are left out.", "These are the figures of the magnetic order that is given, and can change much with that order.", "The remaining notes are on the crystal's structure and ground state.", "r²SCAN can choose the wrong magnetic order in a metal."], "caution": "The crystal's structure or ground state is in some doubt; see the notes after the results.", "structure": {"cell": {"a": 4.048, "b": 5.19, "c": 7.079}, "sites": [["La", "1a", 0, 0, 0], ["Gd", "1b", 0, 0.5, 0.4642], ["Ni", "1a", 0, 0, 0.6228], ["Ni", "1b", 0, 0.5, 0.8432], ["Ni", "2h", 0.5, 0.2581, 0.7267], ["In", "1c", 0.5, 0, 0.3928], ["In", "1d", 0.5, 0.5, 0.0827]], "relaxed_in": "r²SCAN", "starting_structure": "a calculated one from the Open Quantum Materials Database"}, "values": {"plasma_frequency_eV": 3.57, "rms_fermi_velocity_1e5_m_per_s": 4.4, "resistivity_times_mean_free_path_1e-16_ohm_m2": 18.2, "lowest_plasma_frequency_eV": 3.19, "highest_plasma_frequency_eV": 3.97, "resistivity_times_mean_free_path_along_best_axis_1e-16_ohm_m2": 14.9, "resistivity_times_mean_free_path_along_worst_axis_1e-16_ohm_m2": 22.0, "spin_polarisation_of_current_percent": -8}, "ground_state": {"method": "r²SCAN", "program": "dft", "energy_above_hull_meV_per_atom": 13, "magnetic_order": "ferromagnetic", "kind_of_order_is_decided_in_this_method": false}, "notes_on_the_results": {"notes": ["The plasma frequency is 3.97 eV along a, 3.51 along b and 3.19 along c, with a root mean square of 3.57.", "The resistivity times λ is 14.9 × 10⁻¹⁶ Ω m² along a, 19.1 along b and 22.0 along c, with a harmonic mean of 18.2.", "The mean plasma frequency is 2.43 eV for the majority spin and 2.62 eV for the minority spin, which add in squares. In these sums the two spins have 0.24 and 0.23 states per eV and atom, with root-mean-square velocities of 4.20 and 4.61 × 10⁵ m/s. With one relaxation time, the current's spin polarisation is 8%, in favour of the minority spin.", "The remaining notes are on the crystal's structure and ground state.", "The magnetic order is undecided, since the lowest states are too close to rank with confidence."]}, "run_times": {"this_property": ["r²SCAN single point with band energies, 6 runs (8 atoms, 576 k-points, spin-polarised): from 17 s (bands at 96 k-points) to 33 s (bands at 320 k-points) on 16 vCPUs (AMD EPYC), summing to 2.6 min.", "BoltzTraP2, band interpolation and Boltzmann transport, 3 runs (8 atoms, 12 bands): from 3 s (96 irreducible k-points) to 6 s (595 irreducible k-points) on 4 vCPUs (AMD EPYC), summing to 13 s.", "Together these used 43 vCPU-minutes."]}}